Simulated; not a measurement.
{"formula": "Hg3Se2S", "space_group": "Cc", "property": "surface energy and work function", "of": {"face": "(1 1 0)", "terminations": ["Se, with Hg at 0.21 Å, Se at 1.04 Å and Hg at 1.35 Å beneath it as cut", "Hg, with Se at 0.23 Å, Hg at 1.00 Å and S at 1.24 Å beneath it as cut"]}, "method": {"name": "r²SCAN+rVV10 on a slab", "program": "dft", "known_error": "In our r²SCAN tests, work functions were 0.2 eV too low on average and up to 0.7 (37 faces of 16 crystals), and five elements' mean surface energies within 21% of measurement; compounds' are untested."}, "notes": ["The surface stress is rough: in our test on one face of a metal, it went from 0.8 to 1.9 N/m with the mesh and the thickness.", "The cut breaks 7.4 Hg–Se (2.65 to 2.67 Å) and 1.8 Hg–S (2.56 Å) bonds per nm², for the two new faces together.", "The slab's two sides differ, so its energy and stress are their means, and any pair of numbers is in the order of the terminations.", "The slab is bare and stoichiometric. A learned potential (PET-OMat) chose its cut and starting positions, from which r²SCAN+rVV10 relaxed it, with its middle held. A reconstruction may have been missed, and no other thickness was tried.", "The values leave out spin–orbit coupling."], "caution": "Some of these results are doubtful; see the notes after them.", "values": {"mean_surface_energy_J_per_m2": 0.41, "work_function_eV": null, "mean_tensile_surface_stress_averaged_over_directions_N_per_m": 0.1, "outer_atoms_move_out_from_slab_middle_A": [{"Se": 0.14}, {"Hg": -1.01}]}, "structure": {"cell": {"a": 7.42, "b": 12.857, "c": 7.419, "beta": 109.44}, "sites": [["Hg", "4a", 0, 0.0778, 0], ["Hg", "4a", 0.0017, 0.2431, 0.5148], ["Hg", "4a", 0.0131, 0.4165, 0.0179], ["Se", "4a", 0.3795, 0.0848, 0.1369], ["Se", "4a", 0.3805, 0.2529, 0.6354], ["S", "4a", 0.3791, 0.4192, 0.1351]], "relaxed_in": "r²SCAN+rVV10", "starting_structure": "a calculated one from the Alexandria database", "slab": {"atoms": 24, "thickness_A": 12.3, "surface_cell": {"a": 7.42, "b": 7.42, "gamma": 80.4}}}, "ground_state": {"method": "r²SCAN+rVV10", "program": "dft", "energy_above_hull_meV_per_atom": 32, "magnetic_order": "none"}, "notes_on_the_results": {"notes": ["The crystal has next to no gap, but the slab has one of 0.36 eV, and its Fermi level is taken at the middle of that. So its levels are unreliable, and aren't given as values.", "Relaxing moves Hg atoms by up to 1.2 Å, so the values are of a face that has rearranged, and may no longer end as it was cut.", "Another cut of this face gives 0.4 J/m², as the mean of its two sides.", "The remaining notes are on the crystal's structure and ground state.", "The ground state's bands, in r²SCAN+rVV10, touch or overlap only slightly, and that functional can close a real gap."]}, "run_times": {"this_property": ["The learned potential PET-OMat, first guess at the structure, which DFT may not use (12 atoms): 6 s on 4 vCPUs (AMD EPYC).", "The learned potential PET-OMat, screening and relaxations of candidate slabs, 3 runs (at most 112 atoms): from 70 s (1 face) to 4.0 min (15 faces) on 16 vCPUs, summing to 6.7 min.", "r²SCAN+rVV10 relaxation in a fixed cell (24 atoms, 25 k-points, cell with vacuum, 7 steps): 12 min on 4 vCPUs (Intel Xeon Platinum 8375C).", "r²SCAN+rVV10 single point, 3 runs: from 46 s (12 atoms, 704 k-points) to 1.9 min (24 atoms, 64 k-points, cell with vacuum) on 16 vCPUs (AMD EPYC), summing to 4.0 min.", "r²SCAN+rVV10 relaxation in a fixed cell, 4 runs (cell with vacuum): from 85 s (24 atoms, 25 k-points, 7 steps) to 18 min (48 atoms, 15 k-points, 33 steps) on 16 vCPUs (AMD EPYC), summing to 22 min.", "r²SCAN+rVV10 single point, 6 runs: from 48 s (12 atoms, 640 k-points) to 3.0 min (48 atoms, 40 k-points, cell with vacuum) on 16 vCPUs, summing to 10 min.", "r²SCAN+rVV10 single point with band energies, 2 runs (24 atoms, 64 k-points, bands at 20 k-points, cell with vacuum): 1.8 to 1.9 min each on 16 vCPUs.", "Together these used 13 vCPU-hours.", "These runs were for 5 cuts of its faces together."]}}